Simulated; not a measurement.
{"formula": "TiNiCu2", "space_group": "F-43m", "property": "optical response and colour of a metal", "method": {"name": "r²SCAN", "program": "dft", "known_error": "In our tests on 21 metals, its reflectance near 633 nm missed the measured one by 4 percentage points in the median, but by 19 to 28 in copper, TiN and AuAl₂, and in an earlier test by 38 in VN."}, "notes": ["The spectrum is that of independent particles, without local fields or spin–orbit coupling. The free electrons' damping isn't calculated, but taken as 0.1 eV. The transitions between bands are smeared by 0.1 eV, and their lifetimes, which would smooth peaks and dips, are left out.", "A reflectance is a flat surface's at normal incidence, and the colour is that of its mirror reflection in daylight. They and ε are means over polarisations. The film is free-standing and has that mean ε, and the sunlight is AM1.5G. The sphere is far smaller than the wavelength, and a value for a range is a mean over photon energy. The dip is the lowest clear local minimum from 390 to 750 nm, and its place is only rough.", "r²SCAN puts the filled d bands of Cu too high, so any transitions from them begin too low, in a true metal by some tenths of an eV.", "The lowest plasmon is taken as the first energy at which ε₁ rises through zero with an ε₂ under 2, or under 5 if that zero is sharp. The strongest peak of energy loss can lie far higher."], "structure": {"cell": {"a": 5.812}, "sites": [["Ti", "4a", 0, 0, 0], ["Ni", "4c", 0.25, 0.25, 0.25], ["Cu", "4b", 0.5, 0.5, 0.5], ["Cu", "4d", 0.75, 0.75, 0.75]], "relaxed_in": "r²SCAN", "starting_structure": "a calculated one from the Open Quantum Materials Database"}, "values": {"unscreened_plasma_energy_of_free_electrons_eV": 4.87, "lowest_plasmon_eV": 6.75, "interband_onset_eV": null, "reflectance_percent": {"450 nm": 51, "550 nm": 55, "633 nm": 61, "650 nm": 60}, "permittivity_at_633_nm": {"ε1": -2.0, "ε2": 29}, "dip_in_reflectance": {"wavelength_nm": 410, "reflectance_percent": 49}, "interband_ε2": {"0.5 eV": 98, "0.75 eV": 36, "1 eV": 15, "1.25 eV": 11, "1.5 eV": 15, "2 eV": 26, "3 eV": 17, "5 eV": 7.6}, "plasmonic_quality_−ε1/ε2_at_633_nm": 0.07, "colour_CIELAB": {"L*": 79, "a*": 3, "b*": 5, "C*": 6}, "sunlight_absorbed_by_an_opaque_piece_percent": 41, "daylight_through_a_10_nm_film_percent": 21, "absorption_of_a_small_sphere_in_water_um2_per_um3": {"400 to 700 nm": 13, "700 to 1350 nm": 6.4}, "mean_interband_ε2_from_800_to_2500_nm": 29}, "ground_state": {"method": "r²SCAN", "program": "dft", "energy_above_hull_meV_per_atom": 82, "magnetic_order": "none"}, "notes_on_the_results": {"notes": ["The mean ε₁ first rises through zero at 1.32 eV, but with an ε₂ of 13 that is too damped to count as a plasmon. The lowest zero that is sharp, or has little loss, is the plasmon at 6.75 eV.", "Up to 8 eV, the mean ε₂ of the transitions between bands has local peaks of 32 at 1.9 eV, 25 at 3.2 eV and 6.4 at 7.3 eV. It is already over 1 at 0.3 eV, the lowest energy that is looked at, so no onset is given. A clear window, in which it stays under 1 just above the plasmon, is looked for only where the plasmon lies under 5 eV.", "Between 0.5 and 5 eV, a small sphere of it in water absorbs with its most prominent peak at 1.26 eV, where its cross-section for each volume is 11 μm² per μm³ and ε is −3.3 + 12i. By 5 eV that cross-section has risen further, to 69. The sphere's plasmon needs ε₁ near −3.5 and a small ε₂."]}, "run_times": {"this_property": ["r²SCAN single point with independent-particle optics (4 atoms, 11×11×11 k-mesh, 62 bands, k·p interpolation between the k-points): 18 s on 4 vCPUs (AMD EPYC)."]}}